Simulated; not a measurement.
{"formula": "Ni2PtGa", "space_group": "P4/mmm", "property": "relaxed structure and formation energy", "method": {"name": "r²SCAN", "program": "dft", "known_error": "On magnetic metals in our tests, it missed measured formation enthalpies by 0.08 eV per atom and volumes by 2% on average. Its competing phases and elements may have used one too. Put on one zero, their energies agreed within 0.13 meV per atom in nine of ten, but about one magnetic run in fifty ended in another state."}, "notes": ["A learned potential took the relaxation's first steps, and DFT finished it. No distortion of lower symmetry was looked for, except any that an order of spins or orbitals brings, so the crystal may be unstable against one.", "The values with spin–orbit coupling rest on a further run, with no atom moved and the spins started along c. All the others leave it out.", "The hull is built from a list of measured and predicted phases of these elements, in the same method. Most of those were relaxed by a learned potential and then loosely by DFT, which in a few left the potential's cell as it was.", "In our tests the cohesive energies of 22 transition metals missed by 0.4 eV per atom on average, and a compound carries its elements' errors in proportion.", "The states at the Fermi level are averaged over about 0.1 eV.", "The formation energy is relative to ferromagnetic fcc Ni, fcc Pt and α-Ga.", "Our list of phases has no other structure of this formula, so none was compared.", "The relaxed crystal is itself among the listed phases, one from the Materials Project.", "r²SCAN can give a metal moments that are too large, or that the real one lacks, and can choose the wrong order."], "values": {"formation_energy_eV_per_atom": -0.391, "energy_above_hull_meV_per_atom": 0, "cohesive_energy_eV_per_atom": 4.85, "band_gap_eV": 0.0, "states_at_fermi_level_per_eV_per_atom": 0.46, "unenhanced_sommerfeld_coefficient_mJ_per_K2_per_mol_of_atoms": 1.08, "density_g_per_cm3": 12.7, "volume_Å3_per_atom": 12.49, "magnetic_order": "ferromagnetic", "kind_of_order_is_decided_in_this_method": true, "net_moment_μB_per_formula_unit": 0.96, "formation_energy_with_spin_orbit_eV_per_atom": -0.383, "band_gap_with_spin_orbit_eV": 0.0, "states_at_fermi_level_with_spin_orbit_per_eV_per_atom": 0.49, "dimensions_of_bonding": 3, "is_polar": false, "nearest_neighbours_Å": {"Ni–Ni": 2.59, "Pt–Ga": 2.59}, "neighbours": {"Ni": "4 Ni at 2.59 Å, 4 Pt at 2.61 Å and 4 Ga at 2.61 Å [cuboctahedron]", "Pt": "4 Ga at 2.59 Å and 8 Ni at 2.61 Å [cuboctahedron]", "Ga": "4 Pt at 2.59 Å and 8 Ni at 2.61 Å [cuboctahedron]"}, "shortest_distances_of_other_pairs_Å": {"Pt–Pt": 3.66, "Ga–Ga": 3.66}, "lowest_mixture_of_other_formulas": [{"formula": "Ni5PtGa2", "space_group": "Pbam", "share_of_atoms": 0.667, "formation_energy_eV_per_atom": -0.328, "structure_is_from": "Alexandria"}, {"formula": "Pt2NiGa", "space_group": "P4/mmm", "share_of_atoms": 0.333, "formation_energy_eV_per_atom": -0.468, "structure_is_from": "OQMD"}], "energy_above_that_mixture_meV_per_atom": -16}, "structure": {"cell": {"a": 3.662, "c": 3.727}, "sites": [["Ni", "2e", 0, 0.5, 0.5], ["Pt", "1a", 0, 0, 0], ["Ga", "1c", 0.5, 0.5, 0]], "relaxed_in": "r²SCAN", "before_relaxation": {"source": "a calculated one from the Materials Project", "space_group": "P4/mmm", "cell": {"a": 3.662, "c": 3.729}, "sites": [["Ni", "2e", 0, 0.5, 0.5], ["Pt", "1a", 0, 0, 0], ["Ga", "1c", 0.5, 0.5, 0]]}}, "run_times": {"relaxation_and_ground_state": ["r²SCAN single point, 5 runs: from 4 s (4 atoms, 864 k-points, light settings) to 26 s (16 atoms, 256 k-points, spin-polarised, light settings) on 4 vCPUs, summing to 65 s.", "r²SCAN single point (16 atoms, 1,014 k-points, spin-polarised): 1.9 min on 16 vCPUs (Intel Xeon).", "r²SCAN relaxation (4 atoms, 686 k-points, spin-polarised, 6 steps): 20 s on 4 vCPUs (Intel Xeon Platinum 8259CL).", "r²SCAN relaxation, 2 runs (spin-polarised, 4 steps): 9 s (4 atoms, 4,056 k-points) and 88 s (16 atoms, 1,014 k-points) on 16 vCPUs.", "r²SCAN single point, 9 runs (spin-polarised): from 23 s (8 atoms, 432 k-points, light settings) to 4.8 min (16 atoms, 6×6×6 k-mesh, light settings) on 4 vCPUs, summing to 13 min.", "r²SCAN relaxation, 2 runs (8 atoms, spin-polarised, 6 steps): 2.8 min (350 k-points) and 5.0 min (384 k-points) on 4 vCPUs.", "r²SCAN relaxation, 2 runs (8 atoms, spin-polarised, 4 steps): 32 s (350 k-points) and 45 s (882 k-points) on 16 vCPUs.", "r²SCAN single point with band energies (4 atoms, 4,056 k-points, bands at 370 k-points, spin-polarised): 4 s on one H100 GPU.", "r²SCAN single point with density of states (4 atoms, 2,662 k-points, spin-polarised): 13 s on 16 vCPUs (AMD EPYC).", "r²SCAN+SOC single point with density of states (4 atoms, 2,662 k-points): 3.8 min on 4 vCPUs (Intel Xeon 6975P-C).", "Together these used 3.1 vCPU-hours and 4 s of an H100."]}}